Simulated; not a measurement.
{"formula": "Ca2SnMoO6", "space_group": "P2_1/c", "property": "relaxed structure and formation energy", "method": {"name": "r²SCAN", "program": "dft", "known_error": "On oxides and halides in our tests, it missed measured formation enthalpies by 0.07 eV per atom and volumes by 1% on average. Its competing phases and elements may have used one too. Put on one zero, their energies agreed within 0.13 meV per atom in nine of ten, but about one magnetic run in fifty ended in another state."}, "notes": ["A learned potential took the relaxation's first steps, and DFT finished it. No distortion of lower symmetry was looked for, except any that an order of spins or orbitals brings, so the crystal may be unstable against one.", "The values with spin–orbit coupling rest on a further run, with no atom moved and the spins started along c. All the others leave it out.", "The hull is built from a list of measured and predicted phases of these elements, in the same method. Most of those were relaxed by a learned potential and then loosely by DFT, which in a few left the potential's cell as it was.", "In our tests the cohesive energies of 22 transition metals missed by 0.4 eV per atom on average, and a compound carries its elements' errors in proportion.", "A label such as O1 counts that element's sites, in the structure's order.", "Our list of phases has no other structure of this formula, so none was compared.", "r²SCAN can choose the wrong magnetic order, or give one to a crystal that really has none."], "caution": "Some of these results are doubtful; see the notes after them.", "structure": {"cell": {"a": 5.463, "b": 5.714, "c": 9.493, "beta": 124.65}, "sites": [["Ca", "4e", 0.2653, 0.0546, 0.7497], ["Sn", "2a", 0, 0, 0], ["Mo", "2d", 0.5, 0, 0.5], ["O", "4e", 0.1536, 0.0389, 0.2548], ["O", "4e", 0.2519, 0.6975, 0.05], ["O", "4e", 0.3552, 0.1972, 0.0544]], "relaxed_in": "r²SCAN", "before_relaxation": {"source": "a calculated one from the Alexandria database", "space_group": "P2_1/c", "cell": {"a": 5.542, "b": 5.787, "c": 9.644, "beta": 124.68}, "sites": [["Ca", "4e", 0.2651, 0.0536, 0.7498], ["Sn", "2a", 0, 0, 0], ["Mo", "2d", 0.5, 0, 0.5], ["O", "4e", 0.1484, 0.0424, 0.2538], ["O", "4e", 0.2532, 0.6976, 0.0527], ["O", "4e", 0.3571, 0.1963, 0.0564]]}}, "values": {"formation_energy_eV_per_atom": -2.522, "energy_above_hull_meV_per_atom": 87, "cohesive_energy_eV_per_atom": 5.53, "band_gap_eV": 0.39, "gap_is_direct": false, "least_direct_gap_eV": 0.4, "density_g_per_cm3": 5.32, "volume_Å3_per_atom": 12.19, "magnetic_order": "ferromagnetic", "kind_of_order_is_decided_in_this_method": true, "net_moment_μB_per_formula_unit": 2.0, "formation_energy_with_spin_orbit_eV_per_atom": -2.519, "band_gap_with_spin_orbit_eV": 0.39, "dimensions_of_bonding": 3, "is_polar": false, "nearest_neighbours_Å": {"Mo–O": 2.01, "Sn–O": 2.04, "Ca–O": 2.33}, "neighbours": {"Ca": "8 O at 2.33 to 2.77 Å [1 more O at 3.24 Å]", "Sn": "6 O (2 at 2.04, 2 at 2.07 and 2 at 2.09 Å) [SnO₆ octahedron]", "Mo": "6 O (2 at 2.01, 2 at 2.02 and 2 at 2.09 Å) [MoO₆ octahedron]", "O1": "1 Mo at 2.01 Å, 1 Sn at 2.07 Å (Mo–O–Sn 146°) and 2 Ca at 2.33 and 2.41 Å", "O2": "1 Mo at 2.02 Å, 1 Sn at 2.09 Å (Mo–O–Sn 149°) and 3 Ca (1 at 2.35, 1 at 2.62 and 1 at 2.76 Å)", "O3": "1 Sn at 2.04 Å, 1 Mo at 2.09 Å and 3 Ca (1 at 2.33, 1 at 2.59 and 1 at 2.77 Å)"}, "shortest_distances_of_other_pairs_Å": {"Ca–Sn": 3.21, "Ca–Mo": 3.21, "Ca–Ca": 3.84, "Sn–Mo": 3.9}, "lowest_mixture_of_other_formulas": [{"formula": "CaMoO4", "space_group": "I4_1/a", "share_of_atoms": 0.6, "formation_energy_eV_per_atom": -2.755, "structure_is_from": "the Materials Project"}, {"formula": "Ca2SnO4", "space_group": "Pbam", "share_of_atoms": 0.35, "formation_energy_eV_per_atom": -2.732, "structure_is_from": "the Materials Project"}, {"formula": "Sn", "share_of_atoms": 0.05}], "energy_above_that_mixture_meV_per_atom": 87}, "notes_on_the_results": {"notes": ["Through its 8 O, Ca shares faces with 1 Sn and 1 Mo, edges with 4 Ca, 2 Sn and 2 Mo, and corners with 6 Ca, 1 Sn and 1 Mo. Through its 6 O, Sn shares faces with 2 Ca, edges with 4 Ca, and corners with 2 Ca and 6 Mo. Through its 6 O, Mo shares faces with 2 Ca, edges with 4 Ca, and corners with 2 Ca and 6 Sn.", "The formation energy is relative to fcc Ca, grey Sn, bcc Mo and O₂ molecules.", "The band gap is indirect, from a point near k = (0.29, 0, −0.56) to the zone-boundary point k = (0.5, 0, 0). Both edges of the gap belong to the majority spin. The least direct gap within one spin lies at the zone-boundary point k = (0.5, 0, 0). Here k is in the reciprocal axes of the conventional cell.", "Without a U, the gap in r²SCAN of a compound with moments on an open d shell can be several times too narrow."]}, "run_times": {"relaxation_and_ground_state": ["The learned potential PET-MAD, first guess at the structure, which DFT may not use (20 atoms): 10 s on 4 vCPUs (AMD EPYC).", "r²SCAN single point, 2 runs (20 atoms): 14 s (72 k-points, light settings) and 20 s (36 k-points, spin-polarised) on 4 vCPUs (AMD EPYC).", "r²SCAN single point, 18 runs (spin-polarised): from 10 s (20 atoms, 72 k-points, light settings) to 57 s (40 atoms, 96 k-points) on 16 vCPUs (AMD EPYC), summing to 6.5 min.", "r²SCAN relaxation (20 atoms, 72 k-points, spin-polarised, 11 steps): 42 s on 16 vCPUs (AMD EPYC).", "r²SCAN single point with band energies, 4 runs (20 atoms, spin-polarised): from 14 s (60 k-points, bands at 18 k-points) to 49 s (192 k-points, bands at 165 k-points) on 16 vCPUs (AMD EPYC), summing to 1.9 min.", "r²SCAN+SOC single point with band energies (20 atoms, 60 k-points, bands at 18 k-points): 1.8 min on 16 vCPUs (AMD EPYC).", "Together these used 3.0 vCPU-hours."]}}